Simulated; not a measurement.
{"formula": "In2VO5", "space_group": "Pna2_1", "property": "Bader charges", "method": {"name": "r²SCAN+U (U = 1 eV on V), with Bader's analysis of the density", "program": "our DFT code", "known_error": "In our tests on over 100 crystals, our DFT code's and VASP's mean charges of an element differed by 0.01 e in the median, and by about 0.3 e at most, in perchlorates, where our DFT code's match a calculation with all the electrons."}, "notes": ["Sites are numbered by element in the order of the structure's list, and are given only where an element's atoms differ by 0.05 e or more.", "A Bader charge is not an oxidation state: in a salt it's usually smaller, and in an alloy it also counts how the atoms share the space.", "Our own script averages the atoms' charges, and gives any maximum of the density on a bond between two like atoms of a non-metal or metalloid to those atoms.", "The remaining notes are on the crystal's structure and ground state.", "r²SCAN+U can choose the wrong magnetic order, or give one to a crystal that really has none.", "A U can give moments to a compound with one d electron that really has none, as it does the metal SrVO₃, and VO₂, whose ions really pair.", "With a U, an order of the d orbitals can distort a crystal far more than it really does."], "caution": "The crystal's structure or ground state is in some doubt; see the notes after the results.", "structure": {"cell": {"a": 7.264, "b": 14.917, "c": 3.458}, "sites": [["In", "4a", 0.1, 0.0836, 0], ["In", "4a", 0.1711, 0.7398, 0.0025], ["V", "4a", 0.1078, 0.423, 0.9766], ["O", "4a", 0.0621, 0.1758, 0.5017], ["O", "4a", 0.0686, 0.4531, 0.4974], ["O", "4a", 0.1269, 0.6499, 0.4985], ["O", "4a", 0.1554, 0.9944, 0.4991], ["O", "4a", 0.2395, 0.3224, 0.0089]], "relaxed_in": "r²SCAN+U (U = 1 eV on V)", "starting_structure": "a measured one from the Crystallography Open Database"}, "values": {"mean_charges_e": {"In": 1.97, "V": 2.22, "O": -1.23}, "charges_of_unlike_sites_e": {"O1": -1.28, "O2": -1.14, "O3": -1.26, "O4": -1.27, "O5": -1.2}, "mean_basin_volumes_Å3": {"In": 12.0, "V": 7.0, "O": 12.6}}, "ground_state": {"method": "r²SCAN+U", "program": "our DFT code", "energy_above_hull_meV_per_atom": 0, "magnetic_order": "ferromagnetic", "kind_of_order_is_decided_in_this_method": false}, "notes_on_the_results": {"notes": ["The remaining notes are on the crystal's structure and ground state.", "The crystal's relaxation began in space group Pnma with 32 atoms in the primitive cell, and didn't keep that symmetry.", "The magnetic order is undecided, since the lowest states are too close to rank with confidence.", "The gap depends on the order: in r²SCAN+U and on the same k-points, another state, with opposed spins and no net moment, has a gap that is 0.10 eV wider."]}, "run_times": {"this_property": ["Our DFT code, r²SCAN+U single point with Bader charges (32 atoms, 108 k-points, spin-polarised): 70 s on 16 vCPUs (AMD EPYC)."]}}